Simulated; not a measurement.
{"formula": "KTaB2O6", "space_group": "Pmn2_1", "property": "lattice thermal conductivity", "of": {"temperature_K": 300}, "method": {"name": "harmonic phonons by finite displacements in r²SCAN", "program": "Our DFT code for the forces and phonopy 4.13 for the interpolation, with our own scripts for the force constants and sums", "known_error": "In our tests of r²SCAN, 11 of 136 crystals with a measured structure had an imaginary mode, and in 7 crystals whose lowest mode was at 20i to 73i cm⁻¹, VASP's lay within 9 cm⁻¹ of it."}, "notes": ["Wavevectors q are in the reciprocal axes of the conventional cell.", "The values leave out spin–orbit coupling.", "The remaining notes are on the crystal's structure and ground state.", "In a wide-gap oxide of Ti, V, Nb, Ta, Mo or W, the gap in r²SCAN is typically 0 to 15% below the measured edge of absorption, by our tests."], "caution": "Some of these results are doubtful; see the notes after them.", "structure": {"cell": {"a": 7.429, "b": 3.91, "c": 9.285}, "sites": [["K", "2a", 0, 0.0279, 0], ["Ta", "2a", 0, 0.3125, 0.3923], ["B", "4b", 0.1661, 0.5156, 0.6808], ["O", "2a", 0, 0.5433, 0.7513], ["O", "2a", 0, 0.8414, 0.3929], ["O", "4b", 0.1833, 0.3617, 0.5509], ["O", "4b", 0.191, 0.3407, 0.2478]], "relaxed_in": "r²SCAN", "starting_structure": "a calculated one from the Materials Project"}, "values": {"conductivity_W_per_m_K": null}, "ground_state": {"method": "r²SCAN", "program": "our DFT code", "energy_above_hull_meV_per_atom": 13, "magnetic_order": "none"}, "notes_on_the_results": {"notes": ["No conductivity was calculated, since the Boltzmann equation needs every phonon to be real.", "There are imaginary modes at 3 of the 8 wavevectors that were calculated. The lowest calculated mode is 48i cm⁻¹ at q = (0, 1/2, 0). It has 86% of its kinetic energy on O. O moves furthest. So the crystal would distort at 0 K, unless zero-point motion prevents it. Heat can make such a structure stable, which harmonic phonons can't show."]}, "run_times": {"this_property": ["Our DFT code, r²SCAN single point, 35 runs (20 atoms, 48 k-points): 16 to 22 s each on 4 vCPUs (AMD EPYC), summing to 11 min.", "Our DFT code, r²SCAN single point, 111 runs (40 atoms, 24 k-points): 8 to 17 s each on 16 vCPUs (AMD EPYC), summing to 25 min.", "Our DFT code, r²SCAN DFPT permittivity and Born charges with their ground state (20 atoms, 40 k-points, further k-points of its own for the field's response): 1.8 min on 4 vCPUs (Intel Xeon Platinum 8259CL).", "phonopy, phonon spectrum and thermal properties from given force constants (20 atoms): 5 s on 4 vCPUs (AMD EPYC).", "phonopy, phonon density of states from given force constants (20 atoms): 2 s on 4 vCPUs (AMD EPYC).", "Together these used 7.6 vCPU-hours."]}}